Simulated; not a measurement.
{"formula": "CsTlAg2I4", "space_group": "I222", "property": "refractive index and optical absorption", "method": {"name": "r²SCAN+rVV10 by independent particles, moved to HSE06's gap, without excitons, local fields, phonons or spin–orbit coupling", "program": "dft", "known_error": "In our tests on 54 crystals with direct gaps over 1.2 eV, it missed the refractive index measured below the gap by 3% on average, while Abbe numbers were about a quarter too high, and absorption near the edge was often only half the measured."}, "notes": ["If p, d or f levels of Tl and I form a band edge, spin–orbit coupling mixes them, which can brighten a weak or forbidden transition, though not one that parity forbids, and can shrink the spread between polarisations.", "The onsets share the error of HSE06's gap. In our tests on 80 compounds of Cu or Ag, HSE06 missed the measured gap by 0.35 eV on average, and was usually too narrow.", "In our tests on five halides of Tl or Pb, HSE06's gap with the coupling was 0.4 to 1.0 eV narrower than the measured one.", "The remaining notes are on the crystal's structure and ground state.", "r²SCAN+rVV10 puts Cu's and Ag's filled d levels too high, so such a compound's gap is typically 1 to 2 eV too narrow, and can close."], "caution": "Some of these results are doubtful; see the notes after them.", "structure": {"cell": {"a": 8.441, "b": 8.79, "c": 8.699}, "sites": [["Cs", "2a", 0, 0, 0], ["Tl", "2c", 0, 0, 0.5], ["Ag", "4j", 0, 0.5, 0.1689], ["I", "8k", 0.2266, 0.2955, 0.7852]], "relaxed_in": "r²SCAN+rVV10", "starting_structure": "a calculated one from the Alexandria database"}, "values": {"refractive_index_at_long_wavelengths": 2.13, "electronic_permittivity": 4.52, "refractive_index_at_589_nm": 2.24, "refractive_index_at_589_nm_by_polarisation": {"along a": 2.31, "along b": 2.25, "along c": 2.16}, "birefringence_at_long_wavelengths": 0.139, "birefringence_at_589_nm": 0.156, "abbe_number": 13, "onset_of_direct_absorption_at_1_per_μm_eV": 3.45, "onset_above_band_gap_eV": 0.27, "onset_of_direct_absorption_at_10_per_μm_eV": 3.69, "direct_absorption_at_589_nm_per_μm": 0, "efficiency_of_an_ideal_solar_cell_0.5_μm_thick_by_direct_absorption_percent": 1.3}, "ground_state": {"method": "r²SCAN+rVV10", "program": "dft", "energy_above_hull_meV_per_atom": 75, "magnetic_order": "none"}, "notes_on_the_results": {"notes": ["Every transition is moved up by 0.54 eV, which makes the least direct gap 3.44 eV, as in HSE06. The band gap in HSE06 is 3.17 eV, and without phonons nothing is absorbed between the two.", "The transition across r²SCAN+rVV10's least direct gap, at Γ, is forbidden or nearly so: its Kane energy 2|p|²/m is under 0.01 eV. The first transition at that point whose mean Kane energy is 1 eV or more lies 0.79 eV higher.", "Some polarisation reaches 1 per μm at 3.44 eV, and at 3.53 eV all of them do, a spread of 0.10 eV. By axis, it is first reached at 3.44 eV along a, 3.53 eV along b and 3.50 eV along c.", "Up to 10 eV, the mean ε₂, smoothed by 0.1 eV, has peaks of 6.3 at 4.9 eV and 4.6 at 7.9 eV.", "Sunlight (AM1.5G) offers 1.1 mA/cm² above the band gap of 3.17 eV, of which a film 500 nm thick on a mirror, with no reflection at its front, absorbs 0.5 by direct transitions. With only the radiative loss of a perfect absorber with that gap, a film's efficiency would be 1.3%.", "Spin–orbit coupling, which is left out, narrows the least direct gap by 0.34 eV, and may move the onsets by as much. A solar cell's efficiency could be far from this one."]}, "run_times": {"this_property": ["HSE06 single point with band energies (8 atoms, 3×3×3 k-mesh, bands at 5 k-points): 22 s on 16 vCPUs (Intel Xeon).", "r²SCAN+rVV10 single point with independent-particle optics (8 atoms, 4×4×4 k-mesh, 119 bands, k·p interpolation between the k-points): 91 s on 4 vCPUs (Intel Xeon).", "r²SCAN+rVV10 single point with independent-particle optics (8 atoms, 4×4×4 k-mesh, 1 k-point for the optics, 22 empty bands): 49 s on 4 vCPUs (Intel Xeon).", "Together these used 15 vCPU-minutes."]}}